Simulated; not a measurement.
{"formula": "LaAu3Sc4O12", "space_group": "Im-3", "property": "Seebeck coefficient against doping and temperature", "of": {"carriers": "electrons"}, "method": {"name": "Boltzmann equation at a constant relaxation time, on HSE06's bands with spin–orbit coupling, as our own script fitted them to its levels and r²SCAN's", "program": "The DFT code and BoltzTraP2 26.3.1", "known_error": "In our only tests with gaps over 1 eV in r²SCAN, on three oxides and TiCoSb, whose gaps reach 2.2 eV, it fell short of all 14 measured coefficients, typically by a third."}, "notes": ["BoltzTraP2 interpolated the bands from 87 k-points that symmetry leaves distinct, and misses further points near the edges by about 2 meV.", "Each mass is that of one parabolic band with as many electrons and the same conductivity or Seebeck coefficient.", "While one sign of carrier conducts, the coefficient depends on how the relaxation time changes with energy, and not on its length. The second set of values has scattering in proportion to the density of states, which in doped crystals missed measurements by more, nearly always falling short, and sometimes had the wrong sign.", "Doping only moves the Fermi level in the static crystal's bands, which is crude at 10²¹ per cm³. Phonon drag and polarons are left out, and whether the crystal can be so doped or so heated isn't calculated.", "The remaining notes are on the crystal's structure and ground state.", "In our tests on compounds of Rh, Ir, Pd, Pt or Au with oxygen or a halogen, the gap in r²SCAN was typically 30 to 50% narrower than HSE06's, which may itself be too wide."], "caution": "Some of these results are doubtful; see the notes after them.", "values": {"net_doping_per_cm3": [1e+18, 1e+19, 1e+20, 1e+21], "seebeck_coefficient_microvolt_per_K": {"300 K": [-636, -438, -247, -93], "600 K": [-735, -537, -341, -160], "900 K": [-784, -586, -388, -197]}, "seebeck_coefficient_with_scattering_by_density_of_states_microvolt_per_K": {"300 K": [-548, -353, -177, -47], "600 K": [-660, -462, -268, -97], "900 K": [-718, -519, -322, -137]}, "conductivity_over_relaxation_time_1e18_per_ohm_m_s": {"300 K": [0.019, 0.18, 1.8, 17], "600 K": [0.016, 0.16, 1.6, 15], "900 K": [0.014, 0.14, 1.4, 13]}, "fermi_level_above_the_conduction_band_bottom_eV": {"300 K": [-0.12, -0.06, 0.01, 0.12], "600 K": [-0.3, -0.18, -0.06, 0.09], "900 K": [-0.52, -0.34, -0.16, 0.04]}, "conductivity_mass_in_electron_masses": {"300 K": [1.5, 1.5, 1.5, 1.7], "600 K": [1.7, 1.7, 1.7, 1.9], "900 K": [2.0, 2.0, 2.0, 2.2]}, "seebeck_mass_in_electron_masses": {"300 K": [3.0, 3.0, 3.1, 3.3], "600 K": [3.2, 3.3, 3.3, 3.4], "900 K": [3.2, 3.2, 3.2, 3.1]}, "highest_power_factor_over_relaxation_time_1e10_W_per_m_K2_s": {"300 K": 15, "600 K": 39, "900 K": 50}, "doping_at_that_power_factor_per_cm3": {"300 K": 5e+20, "600 K": 1e+21, "900 K": 1e+21}, "seebeck_coefficient_at_that_power_factor_microvolt_per_K": {"300 K": -132, "600 K": -160, "900 K": -197}, "gap_of_these_bands_eV": 3.49}, "structure": {"cell": {"a": 7.845}, "sites": [["La", "2a", 0, 0, 0], ["Au", "6b", 0, 0.5, 0.5], ["Sc", "8c", 0.25, 0.25, 0.25], ["O", "24g", 0, 0.1654, 0.3018]], "relaxed_in": "r²SCAN", "starting_structure": "a calculated one from the Alexandria database"}, "ground_state": {"method": "r²SCAN", "program": "dft", "energy_above_hull_meV_per_atom": 0, "magnetic_order": "none"}, "notes_on_the_results": {"notes": ["The bands are r²SCAN's, corrected by a fit to HSE06's own levels at 34 k-points. Near the edges the fit misses a point that is left out of it by about 7 meV, on average.", "The bands have a gap of 3.49 eV, against a gap of 2.21 eV in r²SCAN with spin–orbit coupling. HSE06 places f bands only roughly, so these results would be unreliable if the narrow f bands of La lay near a band edge, which this calculation doesn't tell.", "Within 0.3 eV of their bottom, the conduction bands have minima at Γ (one valley) and at Γ (one valley, shared by 2 bands, 0.02 eV higher). Near the valence band's top the fit misses one of HSE06's own levels by 28 meV.", "The highest power factor is sought among the dopings of 10¹⁷ to 10²¹ per cm³ that give the coefficient the carriers' own sign, and leave the Fermi level within 0.5 eV of the gap. At 600 and 900 K it is still rising at one of those limits."]}, "run_times": {"this_property": ["r²SCAN+SOC single point with band energies, 5 runs (20 atoms, 32 k-points): from 13 s (bands at 5 k-points) to 47 s (bands at 51 k-points) on 16 vCPUs (Intel Xeon), summing to 2.1 min.", "Gaussian-process model of a hybrid's correction to the bands, 3 runs: 1 to 2 s each on 4 vCPUs (Intel Xeon), summing to 4 s.", "HSE06+SOC single point with band energies, 5 runs (20 atoms, 3×3×3 k-mesh, bands at 6 k-points, light settings): 52 s to 2.9 min each on 32 vCPUs, summing to 10 min.", "BoltzTraP2, band interpolation and Boltzmann transport (20 atoms, 15 bands, 87 irreducible k-points): 6 s on 4 vCPUs (Intel Xeon).", "BoltzTraP2, band interpolation and search for valleys (20 atoms, 15 bands, 87 irreducible k-points): 2 s on 4 vCPUs (Intel Xeon).", "Together these used 5.9 vCPU-hours."]}}